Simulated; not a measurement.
{"capacitor": "A film of tetragonal (P4mm) PbZr₀.₅Ti₀.₅O₃ (001), 11 cation planes thick, ending in PbO, at the polar bulk's lattice, between Ru(0001) electrodes", "model": "It's a periodic stack at 0 K, which starts as one domain with abrupt, coherent interfaces, though the search may move their outermost anions. One slab of the electrode joins the film's top to the next image's bottom, which shorts the capacitor. The cell's area is 95.4 Å², each plane has 6 of the film's cations, and the electrodes are strained onto it. The alloy is one ordered arrangement, with the same composition in every layer, so its gap can differ from a random alloy's. All but three planes at each face of the film move sideways as one, so in its middle the octahedra can't tilt, nor the film polarise in its plane.", "method": "Plane-wave PAW DFT in VASP 6.6.1 at 520 eV, with 3 irreducible k-points, Gaussian smearing of 0.15 eV and no spin. For each face the learned potential PET-MAD proposed structures, from a basin-hopping search of the registry and the outermost atoms' places, at one orientation of the electrode. Where it found several low ones, they were ranked by three DFT steps each, in a film of 9 cation planes whose middle was held as in the bulk. The whole stack's atoms and its third cell vector were then relaxed in r²SCAN+rVV10, with PET-MAD proposing the steps. Every other method is a single point on that structure. A barrier is the distance from the Fermi level to the film's band edge, extrapolated to its outermost cations along the straight line of the electrostatic potential at its middle's atoms, whose slope is the field. In a polar (001) fluorite that line is fitted with a tail from each face, which falls to 31% a plane, so its field is the one that the middle would have without the faces' distortions. r²SCAN+rVV10's edges are those of a crystal that repeats the film's middle, on a Γ-centred mesh and without spin–orbit coupling. Each other method's edges are those, moved by its difference from r²SCAN+rVV10 in the bulk. r²SCAN+rVV10, PBEsol, LDA and RPBE, whose gaps are too small, are each self-consistent in the whole stack, as is TASK, whose gap is wider. The values with HSE06's edges keep r²SCAN+rVV10's potential and Fermi level in the stack. HSE06's shift of the bulk's edges is calculated with the PAW file Pb_d, and everything else with Pb_d_GW. The polarisation is the Berry phase of the crystal that repeats the middle, and the displacement field adds the electrons' response to the film's field, by PBEsol's optical permittivity. A layer's offset is null where it lacks a fifth or more of the bulk's anions. A contact is a pair within 1.2 times the sum of its covalent radii, and isn't a bond where anions lie between two metals.", "known_errors": "These ideal interfaces miss our marks against measured ones, which are rough, oxidised and full of defects. Our 52 barriers with HSE06's edges are a mean of 0.6 eV (28%) off, counting three that we couldn't calculate as wholly wrong, and their changes between electrodes 0.47 eV (94%), with 71% of signs right. In GaN the Fermi level always came out too near the valence band, by up to 1.2 eV. In our own tests, HSE06 in the whole stack differed from its edges alone by a mean of 0.15 eV, and by up to 0.7 (25%). An electrode twice as thick moved two stacks' barriers by up to 0.07 eV (3%), and Quantum ESPRESSO matched VASP's PBEsol barriers to a mean of 0.01 eV (under 1%). The barriers' changes on switching also miss our mark. Eight are a mean of 0.7 eV (130%) from measured ones, which is worse than guessing no change. SrRuO₃'s screening length on BaTiO₃ is 2.1 and 3.4 times two measured ones. An electrode twice as thick moved two stacks' changes by 0.05 eV (14 and 10%). Faces of nearly the same energy can have very different barriers, and the search can miss a lower one. Between HfO₂, Hf₀.₅Zr₀.₅O₂ and ZrO₂ on one electrode, beyond the usual shift between those films, 30% of the barriers differed by over 0.25 eV (14% of their mean), and the worst by 2.5 eV, which can reverse the change on switching. So such a difference may come from the face that was found, and not from the film or electrode.", "numerical_checks": "The relaxation took 12 DFT points, and left a largest force of 0.026 eV/Å. A single point with spin ended with no moment over 0.05 µB. A finer k-mesh moves PBEsol's barriers by up to 0.020 eV (0.8% of its gap), and the voltage across the film from 0.572 to 0.581 V (by 1%).", "doubts": ["Some of these results are doubtful; see the notes after them."], "the_film's_bulk": {"lattice": "stress-free", "atoms_in_its_cell": 10, "that_cell's_r²SCAN+rVV10_edges_A": [5.64, 5.64, 4.257], "angles_deg": [90.0, 90.0, 90.0], "gaps_eV": {"r²SCAN+rVV10": 2.8, "PBEsol": 2.39, "LDA": 2.34, "RPBE": 2.49, "TASK": 3.41, "HSE06": 3.51}, "the_polar_phase's_r²SCAN+rVV10_polarisation_across_the_film_uC_per_cm2": 84.5, "its_PBEsol_optical_permittivity": 6.25}, "the_electrodes": {"crystal": "hcp Ru", "face": "Ru(0001)", "r²SCAN+rVV10_bulk_a_b_c_A": [2.699, 2.699, 4.255], "principal_strains_to_fit_the_film_percent": [2.4, -1.5], "atomic_planes": 6, "atoms_in_its_first_plane": {"Ru": 15}}, "on_switching": {"about": "The downward state is the upward one inverted. Each polarity has its own lowest interfaces, so these include any change in their bonding or registry, which a real electrode may not follow. The effective screening length is ε₀ times the barrier's change over the displacement field's, and is negative where that bonding outweighs the imperfect screening.", "either_electrode": {"electron_barrier_with_the_polarisation_pointing_away_less_towards_it_eV": {"r²SCAN+rVV10": -0.66, "PBEsol": -0.57, "LDA": -0.56, "RPBE": -0.58, "TASK": -0.71, "the_methods_agree_in_sign": "yes", "PBEsol_on_a_finer_k-mesh": -0.58}, "r²SCAN+rVV10_effective_screening_length_A": -0.031}}, "polarised_upwards": {"outcome": "It stays polar, with 109% of the bulk's polarisation across its middle.", "between_the_outermost_cation_planes_A": 21.63, "barriers_at_the_bottom_and_top_eV": {"HSE06's edges on r²SCAN+rVV10's line-up": {"for_electrons": [1.08, 1.75], "for_holes": [2.42, 1.76]}, "r²SCAN+rVV10": {"for_electrons": [0.78, 1.44], "for_holes": [2.01, 1.35]}, "PBEsol": {"for_electrons": [0.65, 1.22], "for_holes": [1.74, 1.16]}, "LDA": {"for_electrons": [0.6, 1.16], "for_holes": [1.73, 1.17]}, "RPBE": {"for_electrons": [0.67, 1.25], "for_holes": [1.81, 1.23]}, "TASK": {"for_electrons": [0.93, 1.64], "for_holes": [2.47, 1.76]}, "PBEsol_on_a_finer_k-mesh": {"for_electrons": [0.66, 1.24], "for_holes": [1.72, 1.14]}}, "upward_field_in_the_film_MV_per_cm": {"r²SCAN+rVV10": 3.1, "PBEsol": 2.6, "LDA": 2.6, "RPBE": 2.7, "TASK": 3.3}, "r²SCAN+rVV10_in_the_middle": {"upward_polarisation_of_its_structure_at_no_field_uC_per_cm2": 91.8, "upward_displacement_field_uC_per_cm2": 93.5, "strain_across_the_film_percent": 0.9}, "r²SCAN+rVV10_cation_planes_from_the_bottom": {"height_A": [0.0, 1.98, 4.34, 6.26, 8.65, 10.56, 12.94, 14.85, 17.23, 19.13, 21.63], "cations'_offset_above_their_layer's_anions_A": [0.93, 0.42, 0.53, 0.4, 0.54, 0.39, 0.54, 0.39, 0.53, 0.4, 0.66], "that_offset_in_the_bulk_A": [0.48, 0.36, 0.48, 0.36, 0.48, 0.36, 0.48, 0.36, 0.48, 0.36, 0.48], "states_at_the_Fermi_level_per_eV_and_cation": [0.14, 0.026, 0.0043, 0.0007, 0.00022, 4.6e-05, 0.00019, 0.00079, 0.0045, 0.023, 0.23], "cations'_mean_Bader_charge_e": [1.26, 2.42, 1.39, 2.45, 1.39, 2.45, 1.39, 2.45, 1.39, 2.45, 0.91]}, "r²SCAN+rVV10_interfaces": {"bottom": {"outermost_cations_to_the_electrode's_first_plane_A": 2.65, "that_plane's_buckling_A": 0.2, "outermost_non-metals'_heights_beyond_those_cations_A": {"O": [0.37, 0.54, 1.06, 1.15, 1.16, 1.28]}, "contacts_from_the_film_to_the_electrode": [{"pair": "O–Ru", "per_nm2": 14.7, "shortest_and_mean_A": [2.02, 2.13]}, {"pair": "Pb–Ru", "per_nm2": 16.8, "shortest_and_mean_A": [2.81, 3.15]}], "this_face_has_reacted": "The electrode took 4 of the film's O in each cell, against 6 of its cations in a plane.", "Bader_charge_of_the_electrode's_nearer_half_e_per_nm2": 2.59, "outermost_non-metals'_mean_Bader_charges_e": {"O": -1.09}, "search": "PET-MAD relaxed 192 structures, and DFT tried 4. In J/m² over the chosen one they had 0.02, 0.02, 0.01, 0.00 in r²SCAN+rVV10, roughly, and -0.01, -0.01, -0.00, 0.00 on PET-MAD."}, "top": {"outermost_cations_to_the_electrode's_first_plane_A": 2.63, "that_plane's_buckling_A": 0.07, "outermost_non-metals'_heights_beyond_those_cations_A": {"O": [-0.77, -0.77, -0.71, -0.59, -0.58, -0.55]}, "contacts_from_the_film_to_the_electrode": [{"pair": "Pb–Ru", "per_nm2": 15.7, "shortest_and_mean_A": [2.78, 3.03]}], "Bader_charge_of_the_electrode's_nearer_half_e_per_nm2": -1.05, "outermost_non-metals'_mean_Bader_charges_e": {"O": -1.19}, "search": "PET-MAD relaxed 192 structures, and DFT tried 4. In J/m² over the chosen one they had 0.00, 0.03, 0.04, 0.09 in r²SCAN+rVV10, roughly, and 0.00, 0.02, 0.03, 0.09 on PET-MAD."}}, "r²SCAN+rVV10_structure": {"formula": "O96Pb36Zr15Ti15Ru90", "cell_A": [[5.64, 5.64, 0.0], [-5.64, 11.28, 0.0], [-0.602, 3.761, 37.416]], "only_these_atoms_are_printed": "those from 0.7 Å inside the outermost cations' planes to 3.7 Å outside", "atoms_x_y_z_A": "Ru 0.00 15.88 -2.72; Ru -1.80 14.08 -2.71; Ru -3.00 9.62 -2.69; Ru 2.25 8.02 -2.69; Ru -1.18 11.45 -2.69; Ru 0.42 6.19 -2.69; Ru 0.70 13.39 -2.68; Ru -3.70 12.14 -2.66; Ru -2.25 6.85 -2.66; Ru 1.60 10.69 -2.66; Ru -0.72 1.65 -2.64; Ru 1.15 3.52 -2.64; Ru -1.54 4.35 -2.59; Ru -0.34 8.78 -2.56; Ru 2.99 5.46 -2.51; O -0.36 3.16 -1.28; O -0.33 14.42 -1.16; O -2.64 11.08 -1.15; O -2.65 5.46 -1.06; O -0.31 8.76 -0.54; O 3.03 5.43 -0.37; Pb -2.68 8.47 -0.04; Pb -0.02 11.13 -0.04; Pb 5.50 5.63 -0.01; Pb 2.83 2.96 0.00; Pb 0.02 5.69 0.04; Pb 2.78 8.44 0.04; O 2.37 5.92 21.04; O -2.99 11.81 21.05; O 2.52 11.27 21.09; Pb 0.20 11.39 21.52; Pb -2.59 14.08 21.55; Pb 2.59 8.25 21.57; Pb -5.32 11.59 21.65; Pb 0.08 5.37 21.69; Pb -2.19 8.01 21.84; Ru -0.97 6.93 24.23; Ru -2.50 12.20 24.25; Ru -0.60 14.08 24.25; Ru 2.75 10.73 24.25; Ru 1.64 6.20 24.26; Ru 0.88 8.83 24.26; Ru 0.52 1.68 24.26; Ru 2.38 3.57 24.27; Ru 4.27 5.43 24.27; Ru 3.53 8.07 24.28; Ru -3.67 7.70 24.28; Ru -4.38 10.33 24.28; Ru -0.22 4.29 24.28; Ru -1.74 9.60 24.28; Ru 0.15 11.45 24.29"}}, "notes_on_the_results": {"doubts": ["In this stack, the bottom face reacted in the search and isn't abrupt, as the electrode took 4 of the film's O in each cell, against 6 of its cations in a plane."]}, "run_times": ["r²SCAN+rVV10 relaxation of the film's bulk crystal in VASP (10 atoms): 1,257 s on 32 vCPUs (AMD EPYC).", "r²SCAN+rVV10, PBEsol, LDA, RPBE, TASK band edges of the film's bulk crystal in VASP (10 atoms): 85 s on 32 vCPUs (Intel Xeon).", "r²SCAN+rVV10, HSE06 band edges of the film's bulk crystal in VASP (10 atoms): 693 s on 32 vCPUs (Intel Xeon).", "r²SCAN+rVV10 Berry phases and PBEsol optical permittivity of the film's bulk crystal in VASP (10 atoms): 936 s on 32 vCPUs (AMD EPYC).", "r²SCAN+rVV10 relaxation of an electrode's bulk crystal in VASP (2 atoms): 217 s on 16 vCPUs (AMD EPYC).", "search for an interface's structure with the learned potential PET-MAD, 2 runs (192 atoms): 1,135 to 1,984 s each on 32 vCPUs (AMD EPYC).", "first relaxation of a capacitor with the learned potential PET-MAD, 8 runs (222 to 252 atoms): 16 to 32 s each on 8 vCPUs (AMD EPYC, Intel Xeon).", "r²SCAN+rVV10 relaxation of a capacitor in VASP, with steps from PET-MAD, 9 runs (222 to 252 atoms): 14,993 to 18,947 s each on 32 vCPUs (AMD EPYC, Intel Xeon).", "r²SCAN+rVV10 relaxation of a capacitor in VASP, with no result as it passed its time limit: 36,004 s on 32 vCPUs (Intel Xeon).", "r²SCAN+rVV10 relaxation of a capacitor in VASP, with steps from PET-MAD (252 atoms): 19,185 s on 60 vCPUs (Intel Xeon).", "r²SCAN+rVV10 single point of a capacitor in VASP, with Bader charges by critic2 (252 atoms): 7,818 s on 32 vCPUs (AMD EPYC).", "PBEsol, LDA, RPBE single points of a capacitor in VASP (252 atoms): 6,512 s on 32 vCPUs (AMD EPYC).", "PBEsol single point of a capacitor in VASP (252 atoms): 4,733 s on 32 vCPUs (AMD EPYC).", "r²SCAN+rVV10 single point of a capacitor with spin in VASP, with no result as it stopped with an error, 2 runs: 2,164 to 2,229 s each on 32 vCPUs (AMD EPYC).", "r²SCAN+rVV10 single point of a capacitor with spin in VASP (252 atoms): 12,287 s on 60 vCPUs (Intel Xeon).", "TASK single point of a capacitor in VASP (252 atoms): 9,451 s on 32 vCPUs (AMD EPYC).", "r²SCAN+rVV10 band edges and Berry phase of a crystal that repeats the film's middle in VASP (10 atoms): 111 s on 32 vCPUs (AMD EPYC)."]}